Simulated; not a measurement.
{"material": "amorphous SiO₂/largely crystalline HfO₂ with an oxide layer of 50% Sm and 50% V", "family": "dipole layers between amorphous silica and largely crystalline hafnia", "design": {"dopant": "Sm", "codopant": "V", "share": 50}, "added_cations_1e14_per_cm2": {"Sm": 3.63, "V": 3.63}, "method": "Learned potentials made this structure. NEP89 quenched the two films, and PET-MAD relaxed them, and then, with every mass set to 25 u, melted the middle of the stack at 5000 K, held it at 3200 K for 4.5 ps, cooled it to 1400 K in 9 ps and then to 100 K, and relaxed it. r²SCAN in our DFT code at 500 eV (PAW, Γ point, dipole correction) then relaxed it for up to 12 steps, towards 0.12 eV/Å. Atoms tagged 0 stayed where the potentials put them, and those tagged 2 moved as one body. The undoped stacks' and crystalline oxides' values were calculated beforehand in our DFT code, with the same PAW files. A threshold shift is the vacuum step of a blank, which is the same stack with a layer of HfO₂, less this stack's. The learned potential is poor for open 4f shells, so it melted Y in place of Sm, and only the DFT relaxation tells the two apart. There Sm is trivalent, with its 4f electrons held in the core, so their levels are left out of the gap.", "check_against_measurements": "This method missed its check: for six elements, differences between mean shifts were 0.32 V off, where 0.25 was allowed and predicting no change gives 0.44. That supports a large change's direction, and not its size. The other quantities are unchecked. No measured shift was compared for Sm. No measured shift was compared for V.", "limits": "There is no silicon channel, gate metal or fixed charge, and the layer was put at the interface by hand. The potentials have no explicit long-range electrostatics. PET-MAD's energies favour large dipoles more than r²SCAN's do, so it probably exaggerates differences between layers. The slab's free faces can set its gap. The melt's height is fixed by an assumed volume for each oxide, which the added thickness mostly repeats.", "note": "This is one small glass. Its step scatters from glass to glass by 0.6 to 1.2 V, depending on the layer, so only the mean of many is a prediction. A state's shares are as our DFT code divides it among the atoms, and another division would give other shares.", "caution": "Some of these results are doubtful; see the notes after them.", "zero_of_the_shifts": "The blank only adds HfO₂ to HfO₂, which should shift nothing, yet its vacuum step lies 0.26 ± 0.05 V from that of the stack with no layer, for an unknown cause. So the zero of these shifts is unsure by about that much, and those from the blank were mostly more negative than the measured ones. This layer's mean shift is negative from the blank and positive from the stack with no layer, so the calculation doesn't show which way it moves a threshold.", "threshold_shift_of_all_cells_V": {"mean": -0.241, "standard_error": 0.066, "cells": 127, "mean_from_the_stack_with_no_layer": 0.026}, "r2SCAN": {"vacuum_step_hafnia_less_silica_eV": -0.691, "slab_gap_eV": 2.133, "highest_filled_state_shares": {"Si": 0.0, "O": 0.96, "Hf": 0.04, "V": 0.0, "Sm": 0.0}, "lowest_empty_state_shares": {"Si": 0.0, "O": 0.27, "Hf": 0.03, "V": 0.69, "Sm": 0.01}, "threshold_shift_V": -0.701, "largest_force_left_eV_per_angstrom": 0.116, "dopants": {"Sm": {"effective_coordination_number": 5.7, "oxygen_bond_angstrom": 2.334, "share_of_its_oxygens_on_Si": 0.24, "share_of_its_oxygens_on_Hf": 0.62}, "V": {"effective_coordination_number": 3.9, "oxygen_bond_angstrom": 1.719, "share_of_its_oxygens_on_Si": 0.0, "share_of_its_oxygens_on_Hf": 0.76}}, "Si_O_Si_bridges": 46, "oxygens_on_one_Si": 4, "O_O_bonds": 0}, "structure_from_the_learned_potentials": {"cell_angstrom": [10.5, 10.5, 30.0], "elements": "Si O O O O O O O O O Si Si O Si O O O O O Si O O Si Si Si O O Si O O O O O Si Si Si Si O O O Si O Si O O Si O Si O O O O O O O Si Si O O Si O Si Si O O Si O O O O O Si Hf Hf O Hf Hf O O O Hf O Hf O O O O O O O O O O O Hf Hf O O O O O O O O O O O Hf O O O Hf O Hf Hf O Hf O O Hf O Hf Hf O O Hf O O Hf O O Hf Hf O Hf O O O Hf O Hf O O Hf V V Sm O O O O O Sm Sm O O O O Sm O V O V O O O O O", "tags": "010010000000111110100001100110100011110101010110101010110010011000011110111212122212222222211122112221121221121212111212122211122111212111121221111111111111111111111111", "positions_angstrom": [[1.001, 0.464, 6.45], [0.795, 9.278, 10.208], [0.733, 9.462, 5.824], [10.414, 1.648, 6.109], [2.639, 8.697, 12.169], [9.079, 9.995, 8.788], [3.467, 5.588, 7.662], [7.79, 6.24, 5.462], [2.524, 7.428, 5.837], [0.857, 7.606, 7.775], [3.625, 1.691, 6.914], [9.263, 5.832, 6.045], [9.545, 1.838, 12.457], [3.966, 8.922, 13.046], [6.987, 1.028, 12.395], [7.711, 3.606, 12.42], [6.398, 5.724, 11.987], [1.061, 4.887, 8.012], [0.859, 5.536, 18.077], [0.24, 6.236, 8.405], [2.949, 3.075, 7.401], [9.174, 3.035, 8.142], [0.988, 7.881, 6.173], [7.742, 5.022, 11.603], [2.275, 4.155, 11.519], [4.939, 6.402, 5.514], [7.831, 2.153, 6.084], [0.476, 1.497, 11.796], [0.024, 6.497, 9.954], [4.55, 7.909, 7.594], [4.911, 1.445, 10.82], [6.599, 3.22, 8.142], [0.977, 0.293, 8.056], [2.572, 4.368, 8.275], [8.065, 2.141, 11.873], [0.081, 10.43, 9.319], [10.488, 6.356, 11.556], [7.21, 9.03, 10.635], [10.41, 6.859, 5.452], [5.123, 8.08, 12.21], [3.802, 6.824, 6.629], [7.968, 2.198, 10.256], [9.294, 2.764, 6.518], [7.922, 4.742, 9.983], [5.089, 1.95, 6.246], [5.687, 8.429, 10.752], [2.684, 4.142, 9.917], [7.906, 3.385, 9.119], [1.626, 2.666, 11.993], [3.947, 0.714, 8.147], [4.469, 10.44, 12.956], [9.305, 6.053, 7.669], [0.164, 1.274, 10.226], [6.349, 5.993, 7.624], [1.129, 5.252, 11.872], [5.353, 1.201, 12.426], [7.565, 9.588, 9.118], [6.233, 4.165, 5.687], [0.253, 7.809, 12.246], [6.339, 5.727, 6.017], [6.504, 0.295, 8.892], [4.966, 0.462, 9.447], [1.131, 9.096, 11.788], [2.498, 0.951, 6.002], [7.126, 8.416, 8.099], [6.422, 2.822, 6.555], [9.533, 4.225, 5.793], [9.06, 5.85, 12.061], [5.606, 7.092, 9.872], [8.563, 5.696, 16.188], [4.642, 9.5, 10.096], [5.906, 7.376, 8.329], [5.916, 1.448, 15.858], [8.387, 5.135, 19.933], [7.148, 6.878, 20.592], [8.648, 7.0, 24.119], [5.259, 7.531, 20.481], [1.644, 8.254, 22.535], [2.234, 6.984, 20.095], [1.648, 0.279, 22.729], [3.397, 9.666, 23.018], [5.147, 8.254, 22.536], [0.451, 3.228, 17.523], [10.4, 5.85, 24.542], [3.397, 3.043, 24.49], [8.647, 5.527, 22.733], [10.397, 8.29, 24.491], [5.145, 3.003, 22.533], [6.893, 3.042, 24.489], [6.896, 8.292, 24.494], [3.398, 0.603, 24.543], [1.854, 4.323, 16.006], [1.937, 3.363, 18.943], [7.118, 5.069, 18.208], [3.397, 4.415, 23.018], [10.397, 9.664, 23.021], [6.704, 9.42, 20.833], [9.536, 3.286, 16.067], [10.398, 3.041, 24.488], [6.896, 0.602, 24.548], [1.648, 3.004, 22.533], [9.293, 6.891, 19.38], [10.298, 4.738, 20.814], [3.398, 5.852, 24.546], [4.932, 5.862, 19.435], [8.646, 8.254, 22.536], [5.149, 0.278, 22.729], [1.157, 10.389, 17.401], [5.159, 2.17, 13.743], [5.146, 5.529, 22.73], [6.801, 3.323, 16.192], [6.897, 9.665, 23.023], [10.023, 1.273, 18.163], [1.649, 6.999, 24.117], [5.034, 3.792, 20.226], [7.707, 0.892, 16.8], [5.299, 0.044, 19.727], [8.646, 0.278, 22.734], [4.407, 1.845, 19.968], [5.148, 1.75, 24.117], [3.334, 4.45, 20.957], [8.647, 1.75, 24.118], [5.146, 7.0, 24.119], [6.895, 5.853, 24.543], [0.76, 8.663, 18.358], [3.406, 2.002, 18.074], [3.658, 9.45, 20.87], [10.398, 0.602, 24.544], [1.648, 1.751, 24.116], [6.072, 7.332, 16.576], [2.43, 0.153, 18.867], [1.618, 5.091, 20.122], [6.896, 4.415, 23.018], [7.192, 1.128, 19.418], [10.398, 4.415, 23.018], [4.707, 4.979, 15.37], [6.881, 4.187, 20.877], [9.196, 3.903, 18.448], [8.544, 8.437, 20.425], [1.65, 5.529, 22.726], [5.305, 5.435, 17.348], [3.393, 8.293, 24.488], [8.646, 3.004, 22.534], [1.755, 8.87, 20.201], [7.015, 8.361, 15.483], [8.363, 0.628, 18.308], [4.223, 8.844, 16.665], [8.516, 9.419, 18.594], [5.053, 8.667, 18.864], [4.617, 3.683, 18.2], [2.365, 9.678, 16.13], [4.114, 2.16, 16.138], [9.739, 7.364, 17.3], [5.185, 6.203, 13.57], [8.614, 8.648, 15.927], [6.988, 7.525, 14.081], [4.017, 8.089, 14.414], [0.924, 0.074, 12.463], [3.426, 3.434, 14.545], [3.471, 4.474, 12.574], [1.906, 5.908, 16.71], [1.69, 1.804, 16.851], [8.237, 4.176, 16.78], [5.011, 0.542, 17.716], [0.988, 6.971, 15.87], [10.377, 9.323, 20.88], [6.0, 9.871, 15.439], [3.441, 6.589, 17.164]]}, "structure_after_r2SCAN": {"cell_angstrom": [10.5, 10.5, 30.0], "elements": "Si O O O O O O O O O Si Si O Si O O O O O Si O O Si Si Si O O Si O O O O O Si Si Si Si O O O Si O Si O O Si O Si O O O O O O O Si Si O O Si O Si Si O O Si O O O O O Si Hf Hf O Hf Hf O O O Hf O Hf O O O O O O O O O O O Hf Hf O O O O O O O O O O O Hf O O O Hf O Hf Hf O Hf O O Hf O Hf Hf O O Hf O O Hf O O Hf Hf O Hf O O O Hf O Hf O O Hf V V Sm O O O O O Sm Sm O O O O Sm O V O V O O O O O", "tags": "010010000000111110100001100110100011110101010110101010110010011000011110111212122212222222211122112221121221121212111212122211122111212111121221111111111111111111111111", "positions_angstrom": [[1.001, 0.464, 6.45], [0.698, 9.276, 10.194], [0.733, 9.462, 5.824], [10.414, 1.648, 6.109], [2.566, 8.69, 11.994], [9.079, 9.995, 8.788], [3.467, 5.588, 7.662], [7.79, 6.24, 5.462], [2.524, 7.428, 5.837], [0.857, 7.606, 7.775], [3.625, 1.691, 6.914], [9.263, 5.832, 6.045], [9.488, 1.825, 12.445], [3.861, 8.891, 12.912], [6.912, 1.027, 12.371], [7.643, 3.593, 12.408], [6.406, 5.756, 11.979], [1.061, 4.887, 8.012], [0.535, 5.542, 17.918], [0.24, 6.236, 8.405], [2.949, 3.075, 7.401], [9.174, 3.035, 8.142], [0.988, 7.881, 6.173], [7.721, 5.015, 11.602], [2.252, 4.166, 11.473], [4.939, 6.402, 5.514], [7.831, 2.153, 6.084], [0.424, 1.5, 11.792], [0.006, 6.495, 9.952], [4.55, 7.909, 7.594], [4.861, 1.454, 10.767], [6.599, 3.22, 8.142], [0.977, 0.293, 8.056], [2.572, 4.368, 8.275], [8.001, 2.131, 11.863], [0.061, 10.456, 9.308], [10.461, 6.351, 11.554], [7.203, 9.018, 10.633], [10.41, 6.859, 5.452], [5.014, 8.025, 12.132], [3.802, 6.824, 6.629], [7.954, 2.189, 10.246], [9.294, 2.764, 6.518], [7.919, 4.735, 9.985], [5.089, 1.95, 6.246], [5.68, 8.405, 10.736], [2.667, 4.106, 9.894], [7.906, 3.385, 9.119], [1.573, 2.686, 12.023], [3.947, 0.714, 8.147], [4.382, 10.403, 12.83], [9.305, 6.053, 7.669], [0.162, 1.302, 10.213], [6.349, 5.993, 7.624], [1.132, 5.272, 11.853], [5.273, 1.18, 12.367], [7.565, 9.588, 9.118], [6.233, 4.165, 5.687], [0.18, 7.808, 12.251], [6.339, 5.727, 6.017], [6.504, 0.295, 8.892], [4.961, 0.449, 9.427], [1.043, 9.092, 11.761], [2.498, 0.951, 6.002], [7.126, 8.416, 8.099], [6.422, 2.822, 6.555], [9.533, 4.225, 5.793], [9.068, 5.783, 12.076], [5.613, 7.069, 9.859], [8.205, 5.646, 15.841], [4.656, 9.484, 10.059], [5.906, 7.376, 8.329], [5.629, 1.447, 15.738], [8.032, 5.132, 19.745], [6.775, 6.869, 20.395], [8.267, 6.981, 23.918], [4.884, 7.47, 20.309], [1.264, 8.235, 22.334], [1.883, 6.967, 19.914], [1.267, 0.26, 22.528], [3.016, 9.647, 22.818], [4.766, 8.235, 22.336], [0.102, 3.195, 17.35], [10.02, 5.831, 24.342], [3.016, 3.024, 24.289], [8.267, 5.508, 22.532], [10.016, 8.271, 24.29], [4.765, 2.984, 22.332], [6.512, 3.023, 24.288], [6.516, 8.273, 24.293], [3.018, 0.584, 24.342], [1.458, 4.285, 15.868], [1.614, 3.355, 18.746], [6.845, 5.172, 17.976], [3.017, 4.396, 22.817], [10.016, 9.646, 22.82], [6.35, 9.42, 20.666], [9.218, 3.256, 15.874], [10.017, 3.022, 24.287], [6.516, 0.584, 24.347], [1.267, 2.986, 22.332], [8.974, 6.885, 19.274], [9.936, 4.696, 20.615], [3.017, 5.833, 24.345], [4.579, 5.795, 19.27], [8.266, 8.235, 22.336], [4.768, 0.26, 22.528], [0.782, 10.369, 17.151], [4.998, 2.139, 13.663], [4.765, 5.51, 22.529], [6.463, 3.352, 16.042], [6.516, 9.646, 22.822], [9.707, 1.273, 18.033], [1.268, 6.98, 23.916], [4.672, 3.714, 20.084], [7.417, 0.935, 16.667], [4.947, 0.003, 19.574], [8.266, 0.259, 22.533], [4.011, 1.782, 19.824], [4.767, 1.731, 23.916], [2.973, 4.423, 20.767], [8.266, 1.731, 23.917], [4.766, 6.981, 23.918], [6.515, 5.834, 24.342], [0.428, 8.655, 18.159], [3.062, 1.956, 17.914], [3.283, 9.433, 20.664], [10.017, 0.583, 24.343], [1.268, 1.732, 23.916], [5.756, 7.256, 16.259], [2.147, 0.068, 18.562], [1.263, 5.068, 19.951], [6.515, 4.397, 22.817], [6.854, 1.16, 19.284], [10.018, 4.396, 22.817], [4.282, 4.847, 15.334], [6.519, 4.174, 20.668], [8.851, 3.919, 18.235], [8.182, 8.437, 20.253], [1.269, 5.51, 22.526], [4.96, 5.386, 17.222], [3.012, 8.274, 24.288], [8.266, 2.985, 22.334], [1.384, 8.85, 19.995], [6.734, 8.422, 15.318], [8.036, 0.657, 18.19], [3.846, 8.875, 16.512], [8.147, 9.442, 18.443], [4.747, 8.612, 18.704], [4.35, 3.597, 18.045], [1.92, 9.676, 15.826], [3.781, 2.034, 15.983], [9.373, 7.3, 17.117], [5.07, 6.116, 13.606], [8.299, 8.77, 15.827], [6.853, 7.726, 13.859], [3.8, 8.071, 14.278], [0.866, 0.072, 12.449], [2.967, 3.284, 14.402], [3.469, 4.468, 12.481], [1.595, 5.874, 16.554], [1.353, 1.784, 16.66], [7.918, 4.178, 16.561], [4.733, 0.528, 17.588], [0.707, 6.931, 15.682], [10.014, 9.32, 20.682], [5.707, 9.91, 15.288], [3.117, 6.563, 17.039]]}, "notes_on_the_results": {"known_limit": "Where our DFT code holds a lanthanide's 4f shell in the core, it uses pslibrary's PAW files with an added f projector. That projector was set by agreement with VASP, so a repeat in VASP isn't wholly independent. "}, "run_times": ["melt and quench of 2 cells with the learned potential PET-MAD, 64 runs (168 atoms): 2,203 to 5,305 s each on 4 vCPUs (AMD EPYC, Intel Xeon).", "r²SCAN relaxation in our DFT code, 128 runs (168 atoms): 153 to 782 s each on 16 vCPUs (AMD EPYC, Intel Xeon).", "HSE06 single point in our DFT code, 4 runs (168 atoms): 536 to 917 s each on 16 vCPUs (AMD EPYC)."]}